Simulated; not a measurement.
{"formula": "Ba2SrTeO6", "space_group": "C2/m", "property": "surface energy and band edges", "of": {"face": "(0 0 1)", "termination": "half a plane of Sr, with O at 1.11 Å beneath it as cut"}, "method": {"name": "r²SCAN on a slab, with HSE06 for the band edges that are marked so", "program": "dft", "known_error": "In our tests on ten faces, ionisation energies were on average 0.4 eV off in HSE06 and 0.8 in r²SCAN, and up to 1.1 and 1.7 too low (MgO), and seven faces' affinities 0.3 and 0.4 eV off on average, and up to 0.9 and 1.2; the surface energy is untested."}, "notes": ["The band edges are the crystal's own, and leave out the face's states in the gap.", "The cut leaves half of one plane on each side, and a face that ends in a whole plane can have very different values.", "The cut breaks 18.9 Ba–O (2.75 to 3.29 Å) and 9.4 Sr–O (2.41 Å) bonds per nm², for the two new faces together.", "The slab is bare and stoichiometric. A learned potential (PET-OMat) chose its cut and starting positions, from which r²SCAN relaxed it, with its middle held. A reconstruction may have been missed.", "The values leave out spin–orbit coupling.", "The remaining notes are on the crystal's structure and ground state.", "The gap in r²SCAN is typically 20 to 30% too narrow, by our tests."], "caution": "Some of these results are doubtful; see the notes after them.", "values": {"surface_energy_J_per_m2": 1.1, "ionisation_energy_eV": 3.24, "electron_affinity_eV": -1.01, "ionisation_energy_hse06_eV": 3.95, "electron_affinity_hse06_eV": -1.32, "gap_at_face_eV": 2.53, "empty_surface_states_below_conduction_bottom_eV": 1.72, "tensile_surface_stress_averaged_over_directions_N_per_m": 1.0, "outer_atoms_move_out_from_slab_middle_A": {"Sr": -0.17}}, "structure": {"cell": {"a": 10.499, "b": 6.054, "c": 6.127, "beta": 125.22}, "sites": [["Ba", "4i", 0.2482, 0, 0.7448], ["Sr", "2a", 0, 0, 0], ["Te", "2d", 0, 0.5, 0.5], ["O", "4i", 0.2786, 0, 0.2214], ["O", "8j", 0.0307, 0.2746, 0.3108]], "relaxed_in": "r²SCAN", "starting_structure": "a calculated one from the Open Quantum Materials Database", "slab": {"atoms": 80, "thickness_A": 20.0, "surface_cell": {"a": 6.06, "b": 10.49, "gamma": 89.9}}}, "ground_state": {"method": "r²SCAN", "program": "dft", "energy_above_hull_meV_per_atom": 0, "magnetic_order": "none"}, "notes_on_the_results": {"notes": ["The lowest of the face's empty states lies only 0.71 eV under the vacuum level, and so may reach well outside the face."]}, "run_times": {"this_property": ["The learned potential PET-OMat, first guess at the structure, which DFT may not use (10 atoms): 8 s on 4 vCPUs (AMD EPYC).", "The learned potential PET-OMat, screening and relaxations of candidate slabs, 3 runs (at most 128 atoms): from 2.4 min (1 face) to 8.3 min (12 faces) on 16 vCPUs (AMD EPYC), summing to 14 min.", "r²SCAN single point, 12 runs: from 14 s (60 atoms, 4 k-points, cell with vacuum) to 4.5 min (100 atoms, 45 k-points, cell with vacuum) on 16 vCPUs, summing to 11 min.", "r²SCAN single point, 5 runs: from 7 s (20 atoms, 40 k-points) to 42 s (30 atoms, 4 k-points, cell with vacuum) on 4 vCPUs, summing to 81 s.", "r²SCAN relaxation in a fixed cell, 6 runs (cell with vacuum): from 16 s (30 atoms, 9 k-points, 5 steps) to 49 s (80 atoms, 6 k-points, 7 steps) on 16 vCPUs, summing to 3.5 min.", "r²SCAN single point with band energies, 3 runs (cell with vacuum): from 45 s (50 atoms, 16 k-points, bands at 20 k-points) to 2.1 min (80 atoms, 8 k-points, bands at 17 k-points) on 16 vCPUs, summing to 4.5 min.", "r²SCAN single point with band energies, 2 runs (10 atoms, bands at 1 k-point): 5 s (3×3×3 k-mesh) and 7 s (48 k-points) on 4 vCPUs.", "HSE06 single point with band energies (10 atoms, 3×3×3 k-mesh, bands at 5 k-points): 5 s on 16 vCPUs (AMD EPYC).", "HSE06 single point, 3 runs (4 k-points, cell with vacuum): from 47 s to 2.2 min (both of those: 60 atoms) on 16 vCPUs, summing to 4.2 min.", "Together these used 10 vCPU-hours.", "These runs were for 4 cuts of its faces together."]}}